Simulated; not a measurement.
{"formula": "Tl5US5", "space_group": "C2/m", "property": "Bader charges", "method": {"name": "r²SCAN+rVV10, with Bader's analysis of the density", "program": "our DFT code", "known_error": "In our tests on over 100 crystals, our DFT code's and VASP's mean charges of an element differed by 0.01 e in the median, and by about 0.3 e at most, in perchlorates, where our DFT code's match a calculation with all the electrons."}, "notes": ["Sites are numbered by element in the order of the structure's list, and are given only where an element's atoms differ by 0.05 e or more.", "A Bader charge is not an oxidation state: in a salt it's usually smaller, and in an alloy it also counts how the atoms share the space.", "Our own script averages the atoms' charges, and gives any maximum of the density on a bond between two like atoms of a non-metal or metalloid to those atoms.", "The values leave out spin–orbit coupling.", "The remaining notes are on the crystal's structure and ground state.", "A partly filled 5f shell has several states in r²SCAN, and a calculation can end in one that is up to 0.1 eV per atom above the lowest, with another gap and another ranking of the magnetic orders.", "The ground state's moments on uranium are the spins alone, without the orbital moments that spin–orbit coupling brings. The real moments on uranium, and their order, may be quite different, or they may vanish.", "r²SCAN puts the filled 5f levels of uranium too high and the empty ones too low, so the real gap may be much wider than r²SCAN's.", "With spin–orbit coupling a gap in r²SCAN+rVV10 is usually too narrow, so it needn't be nearer the real one than the gap without.", "r²SCAN+rVV10 can choose the wrong magnetic order, or give one to a crystal that really has none."], "values": {"mean_charges_e": {"Tl": 0.56, "U": 2.14, "S": -0.99}, "charges_of_unlike_sites_e": {"S1": -1.07, "S2": -0.97, "S3": -0.97}, "mean_basin_volumes_Å3": {"Tl": 31.6, "U": 18.9, "S": 27.6}}, "structure": {"cell": {"a": 13.649, "b": 5.704, "c": 8.885, "beta": 114.55}, "sites": [["Tl", "2a", 0, 0, 0], ["Tl", "4i", 0.2932, 0, 0.1955], ["Tl", "4i", 0.3581, 0, 0.7095], ["U", "2c", 0, 0, 0.5], ["S", "2d", 0, 0.5, 0.5], ["S", "4i", 0.1353, 0, 0.8013], ["S", "4i", 0.1579, 0, 0.4095]], "relaxed_in": "r²SCAN+rVV10", "starting_structure": "a calculated one from the Alexandria database"}, "ground_state": {"method": "r²SCAN+rVV10", "program": "our DFT code", "energy_above_hull_meV_per_atom": 52, "magnetic_order": "antiferromagnetic"}, "run_times": {"this_property": ["Our DFT code, r²SCAN+rVV10 single point with Bader charges (22 atoms, 72 k-points, spin-polarised): 3.6 min on 16 vCPUs (Intel Xeon)."]}}